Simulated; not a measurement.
{"series": "surface segregation, as the face changes (dopant: Si; its sublattice: anion sites; crystal: InP; cover: none)", "what_changes": "the face", "about": "These values are gathered from the members' own records, and the series may have further members that aren't given here. A pair of members is compared in the methods that have both. The methods disagree on it if two put it in opposite orders, each by more than any stated margin, and it's otherwise too close to tell if one is within that margin. Signs are counted likewise. A percentage is null where the mean size is within the margin. Agreement between methods doesn't show that they're right.", "quantities": [{"quantity": "the segregation energy from a deep layer to the lowest site in the outermost layer of the atoms that it replaces, with any cover left in place, in eV", "methods_and_checks": ["Plane-wave PAW DFT on slabs in the DFT code, with no zero-point terms. The structures were relaxed with r²SCAN+rVV10, and any other method is a single point on those. This sort of step missed our check against measurements. Against 6 measured segregation enthalpies on Si(001) and Ge(001), r²SCAN+rVV10 was off by 0.29 eV on average (53% of their mean size), and too low in 4. On the same structures the error was 0.30 eV (53%) in HSE06-D3(BJ), 0.26 eV (47%) in rev-vdW-DF2, 0.28 eV (51%) in RPBE. Of 9 differences over 0.3 eV between those cases, r²SCAN+rVV10 had the right sign in 8, and was off by 0.39 eV (72%) on average. The references are all one laboratory's, from growth that may not have reached equilibrium, and no compound was checked. RPBE has no dispersion term, so can put a state that dispersion binds, as it does a large adsorbed molecule, far too high. The methods' agreement is therefore also counted without it. "], "members": [{"member": "(001)-2×4 with mixed dimers", "note": "Its own record lists a doubt. The program warned of one of its states in HSE06-D3(BJ).", "r²SCAN+rVV10": -0.4, "HSE06-D3(BJ)": -0.63, "rev-vdW-DF2": -0.2, "RPBE": -0.27}, {"member": "(110)", "note": "The program warned of one of its states in HSE06-D3(BJ).", "r²SCAN+rVV10": -0.43, "HSE06-D3(BJ)": -0.72, "rev-vdW-DF2": -0.19, "RPBE": -0.21}], "agreement": {"margin": 0.03, "all methods but RPBE": {"on_each_member's_sign": {"agree": 2, "disagree": 0}, "on_each_pair's_order": {"agree": 0, "disagree": 0, "too_close_to_tell": 1}}, "all methods": {"on_each_member's_sign": {"agree": 2, "disagree": 0}, "on_each_pair's_order": {"agree": 0, "disagree": 1}}, "HSE06-D3(BJ) against r²SCAN+rVV10": {"on_each_member's_sign": {"agree": 2, "disagree": 0}, "on_each_pair's_order": {"agree": 0, "disagree": 0, "too_close_to_tell": 1}, "mean_difference": -0.26, "mean_absolute_difference_as_percent_of_the_mean_size": 62.7, "mean_absolute_difference_in_changes_between_members_as_percent_of_their_mean_size": null}, "rev-vdW-DF2 against r²SCAN+rVV10": {"on_each_member's_sign": {"agree": 2, "disagree": 0}, "on_each_pair's_order": {"agree": 0, "disagree": 0, "too_close_to_tell": 1}, "mean_difference": 0.22, "mean_absolute_difference_as_percent_of_the_mean_size": 53.0, "mean_absolute_difference_in_changes_between_members_as_percent_of_their_mean_size": null}, "RPBE against r²SCAN+rVV10": {"on_each_member's_sign": {"agree": 2, "disagree": 0}, "on_each_pair's_order": {"agree": 0, "disagree": 0, "too_close_to_tell": 1}, "mean_difference": 0.175, "mean_absolute_difference_as_percent_of_the_mean_size": 42.2, "mean_absolute_difference_in_changes_between_members_as_percent_of_their_mean_size": null}}}, {"quantity": "the segregation energy from a deep layer to the lowest site in the second outermost layer of the atoms that it replaces, with any cover left in place, in eV", "methods_and_checks": ["Plane-wave PAW DFT on slabs in the DFT code, with no zero-point terms. The structures were relaxed with r²SCAN+rVV10, and any other method is a single point on those. This sort of step missed our check against measurements. Against 6 measured segregation enthalpies on Si(001) and Ge(001), r²SCAN+rVV10 was off by 0.29 eV on average (53% of their mean size), and too low in 4. On the same structures the error was 0.30 eV (53%) in HSE06-D3(BJ), 0.26 eV (47%) in rev-vdW-DF2, 0.28 eV (51%) in RPBE. Of 9 differences over 0.3 eV between those cases, r²SCAN+rVV10 had the right sign in 8, and was off by 0.39 eV (72%) on average. The references are all one laboratory's, from growth that may not have reached equilibrium, and no compound was checked. RPBE has no dispersion term, so can put a state that dispersion binds, as it does a large adsorbed molecule, far too high. The methods' agreement is therefore also counted without it. "], "members": [{"member": "(001)-2×4 with mixed dimers", "note": "Its own record lists a doubt. The program warned of one of its states in HSE06-D3(BJ).", "r²SCAN+rVV10": -0.38, "HSE06-D3(BJ)": -0.55, "rev-vdW-DF2": -0.22, "RPBE": -0.28}, {"member": "(110)", "note": "The program warned of one of its states in HSE06-D3(BJ).", "r²SCAN+rVV10": -0.14, "HSE06-D3(BJ)": -0.25, "rev-vdW-DF2": -0.08, "RPBE": -0.06}], "agreement": {"margin": 0.03, "all methods but RPBE": {"on_each_member's_sign": {"agree": 2, "disagree": 0}, "on_each_pair's_order": {"agree": 1, "disagree": 0}}, "all methods": {"on_each_member's_sign": {"agree": 2, "disagree": 0}, "on_each_pair's_order": {"agree": 1, "disagree": 0}}, "HSE06-D3(BJ) against r²SCAN+rVV10": {"on_each_member's_sign": {"agree": 2, "disagree": 0}, "on_each_pair's_order": {"agree": 1, "disagree": 0}, "mean_difference": -0.14, "mean_absolute_difference_as_percent_of_the_mean_size": 53.8, "mean_absolute_difference_in_changes_between_members_as_percent_of_their_mean_size": 25.0}, "rev-vdW-DF2 against r²SCAN+rVV10": {"on_each_member's_sign": {"agree": 2, "disagree": 0}, "on_each_pair's_order": {"agree": 1, "disagree": 0}, "mean_difference": 0.11, "mean_absolute_difference_as_percent_of_the_mean_size": 42.3, "mean_absolute_difference_in_changes_between_members_as_percent_of_their_mean_size": 41.7}, "RPBE against r²SCAN+rVV10": {"on_each_member's_sign": {"agree": 2, "disagree": 0}, "on_each_pair's_order": {"agree": 1, "disagree": 0}, "mean_difference": 0.09, "mean_absolute_difference_as_percent_of_the_mean_size": 34.6, "mean_absolute_difference_in_changes_between_members_as_percent_of_their_mean_size": 8.3}}}]}